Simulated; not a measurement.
{"formula": "Zr2CuGe4", "space_group": "Cmcm", "property": "Seebeck coefficient against doping and temperature", "of": {"carriers": "electrons"}, "method": {"name": "Boltzmann equation at a constant relaxation time, on r²SCAN's bands with spin–orbit coupling", "program": "The DFT code and BoltzTraP2 26.3.1", "known_error": "In our tests on six undoped semimetals at 300 K, it had the wrong sign in four, and missed the measured coefficients by 9 to 177 μV/K. In later tests with the DFT code on ScAs and WSi₂, whose bands overlap by over 1 eV, it had the right signs, and missed their small coefficients by up to 7 μV/K. Our only test on a doped crystal whose bands overlap by over 0.1 eV in r²SCAN was Cu₃SbSe₄, which is really a semiconductor, and there it missed measured coefficients by up to 340 μV/K. Our checks add no k-points between the lines that a note describes, so a value can occasionally be off by several times what they show, above all where many bands cross near an edge, as in a supercell."}, "notes": ["Each mass is that of one parabolic band with as many electrons and the same conductivity or Seebeck coefficient. Those are of the electrons alone, and count the undoped crystal's own among them.", "The values without an axis are for grains of all orientations side by side.", "While one sign of carrier conducts, the coefficient depends on how the relaxation time changes with energy, and not on its length. The second set of values has scattering in proportion to the density of states, which in doped crystals missed measurements by more, nearly always falling short, and sometimes had the wrong sign. Among undoped semimetals it had the measured sign in CoSi, NbP, NbAs, TaAs and ScAs, but on r²SCAN's bands not in Fe₂VAl.", "Doping only moves the Fermi level in the static crystal's bands, which is crude at 10²¹ per cm³. Phonon drag and polarons are left out, and whether the crystal can be so doped or so heated isn't calculated."], "caution": "Some of these results are doubtful; see the notes after them.", "structure": {"cell": {"a": 3.798, "b": 33.625, "c": 3.776}, "sites": [["Zr", "4c", 0, 0.0479, 0.25], ["Zr", "4c", 0, 0.322, 0.25], ["Cu", "4c", 0, 0.7499, 0.25], ["Ge", "4c", 0, 0.2035, 0.25], ["Ge", "4c", 0, 0.4737, 0.25], ["Ge", "4c", 0, 0.6133, 0.25], ["Ge", "4c", 0, 0.8864, 0.25]], "relaxed_in": "r²SCAN", "starting_structure": "a calculated one from the Materials Project"}, "values": {"net_doping_per_cm3": [1e+18, 1e+19, 1e+20, 1e+21], "seebeck_coefficient_microvolt_per_K": {"300 K": [6, 6, 7, 10], "600 K": [9, 9, 10, 14], "900 K": [12, 12, 13, 16]}, "seebeck_coefficient_with_scattering_by_density_of_states_microvolt_per_K": {"300 K": [-11, -11, -11, -7], "600 K": [-20, -20, -19, -13], "900 K": [-23, -23, -22, -14]}, "seebeck_coefficient_by_axis_microvolt_per_K": {"a": {"300 K": [7, 7, 8, 12], "600 K": [11, 11, 12, 17], "900 K": [14, 14, 15, 19]}, "b": {"300 K": [10, 11, 12, 23], "600 K": [19, 19, 20, 35], "900 K": [27, 28, 29, 42]}, "c": {"300 K": [4, 4, 4, 3], "600 K": [4, 4, 4, 5], "900 K": [5, 5, 5, 6]}}, "conductivity_over_relaxation_time_1e18_per_ohm_m_s": {"300 K": [240, 240, 240, 220], "600 K": [230, 230, 230, 220], "900 K": [220, 220, 220, 210]}, "conductivity_over_relaxation_time_by_axis_1e18_per_ohm_m_s": {"a": {"300 K": [320, 320, 320, 290], "600 K": [310, 310, 310, 290], "900 K": [300, 300, 300, 280]}, "b": {"300 K": [100, 100, 100, 86], "600 K": [95, 95, 94, 82], "900 K": [88, 88, 87, 77]}, "c": {"300 K": [290, 290, 290, 280], "600 K": [290, 290, 290, 280], "900 K": [280, 280, 280, 280]}}, "undoped_seebeck_coefficient_microvolt_per_K": {"300 K": 6, "600 K": 9, "900 K": 12}, "undoped_seebeck_coefficient_with_scattering_by_density_of_states_microvolt_per_K": {"300 K": -11, "600 K": -20, "900 K": -23}, "undoped_seebeck_coefficient_by_axis_microvolt_per_K": {"a": {"300 K": 7, "600 K": 11, "900 K": 14}, "b": {"300 K": 10, "600 K": 19, "900 K": 27}, "c": {"300 K": 4, "600 K": 4, "900 K": 5}}, "undoped_conductivity_over_relaxation_time_1e18_per_ohm_m_s": {"300 K": 240, "600 K": 230, "900 K": 220}, "undoped_conductivity_over_relaxation_time_by_axis_1e18_per_ohm_m_s": {"a": {"300 K": 320, "600 K": 310, "900 K": 300}, "b": {"300 K": 100, "600 K": 95, "900 K": 88}, "c": {"300 K": 290, "600 K": 290, "900 K": 280}}, "undoped_carriers_of_each_sign_per_cm3": {"300 K": 3.7e+21, "600 K": 3.7e+21, "900 K": 3.8e+21}, "fermi_level_above_the_conduction_band_bottom_eV": {"300 K": [1.55, 1.55, 1.56, 1.62], "600 K": [1.56, 1.56, 1.57, 1.63], "900 K": [1.57, 1.57, 1.58, 1.64]}, "conductivity_mass_in_electron_masses": {"300 K": [1.6, 1.6, 1.6, 1.6], "600 K": [1.6, 1.6, 1.6, 1.6], "900 K": [1.6, 1.6, 1.6, 1.5]}, "seebeck_mass_in_electron_masses": {"300 K": [0.8, 0.8, 0.79, 0.72], "600 K": [0.83, 0.83, 0.82, 0.84], "900 K": [0.89, 0.89, 0.89, 0.92]}, "overlap_of_these_bands_eV": 2.39}, "ground_state": {"method": "r²SCAN", "program": "dft", "energy_above_hull_meV_per_atom": 0, "magnetic_order": "none"}, "notes_on_the_results": {"notes": ["The undoped crystal's own electrons and holes change the coefficient by 10 μV/K or more up to 10²⁰ per cm³ at 300 K, up to 10²¹ at 600 K and up to 10²¹ at 900 K, and the second set's often at heavier doping and lower temperature too. Those values, of which some even have their sign reversed, hang on the overlap, and on giving electrons and holes the same relaxation time.", "The bands have an overlap of 2.39 eV, against an overlap of 2.44 eV without spin–orbit coupling. A narrow gap or an overlap can change much with the method, and these results with it.", "The sums count the calculated bands' states within 1.2 eV of the band edges, with BoltzTraP2's limit on the Fermi function's argument (fd._FD_XMAX) set to 60. For the second set, our script finds the mean squared velocity at each energy in bins of 0.005 meV, on up to eight randomly shifted k-meshes.", "BoltzTraP2 interpolated the bands from 2,491 k-points that symmetry leaves distinct, and misses further points in and around the overlap by about 11 meV. The crystal's lattice planes lie up to 16.8 Å apart, so each k-point near a band edge was put on a line of 16 across the zone, at right angles to those planes. As a check, the sums were repeated with lines of half as many, and with a Fourier series that is smoother from one line to the next, and on a coarser mesh of the interpolated bands, each time with other random shifts. That changes the given tables of Seebeck coefficients and conductivities by 3% or less, with a coefficient's size taken as at least 86 μV/K and at most 500.", "If the real crystal has a gap, even HSE06 may leave it too narrow or closed, since the structure was relaxed without one, which can move the bonds that set it.", "The undoped values hang on the overlap, and the coefficient above all on the assumption that electrons and holes have the same relaxation time. At 300, 600 and 900 K the two sets disagree even in its sign, so the bands alone don't settle it.", "No doping that was calculated gives the coefficient the carriers' own sign, so they have no power factor."]}, "run_times": {"this_property": ["r²SCAN+SOC single point with band energies, 7 runs (14 atoms, 216 k-points): from 42 s (bands at 45 k-points) to 89 s (bands at 121 k-points) on 16 vCPUs (AMD EPYC), summing to 8.2 min.", "r²SCAN+SOC single point with band energies, 9 runs (14 atoms, 216 k-points): from 1.8 min to 5.6 min (both of those: bands at 192 k-points) on 16 vCPUs (Intel Xeon), summing to 38 min.", "BoltzTraP2, band interpolation and Boltzmann transport, 4 runs (14 atoms, 25 bands): from 1.8 min (1,762 irreducible k-points) to 4.1 min (2,491 irreducible k-points) on 4 vCPUs (AMD EPYC), summing to 10 min.", "Together these used 13 vCPU-hours."]}}